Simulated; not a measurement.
{"formula": "La3Sn", "space_group": "I4/mmm", "property": "orbital make-up of the electronic states", "method": {"name": "r²SCAN, with Löwdin's projections of the states", "program": "our DFT code", "known_error": "In our tests on 61 crystals, our DFT code and VASP agreed within 0.05 eV on a centre and 1 point on a share nine times in ten, but another choice of orbitals often changes a share by 10 to 60% of itself, and typically moves a centre by 0.1 eV, or by 0.3 for an early metal's d and 0.7 for a metal's p."}, "notes": ["Our DFT code projects the states on free atoms' orbitals, made orthogonal by Löwdin's method, and our own script averages over energy, so counts and shares are approximate.", "A shell's centre is the mean energy of the middle 80% of its filled states, over all its element's atoms, and its marks are the means around their 10% and 90% points. Its count includes its share of the bonds, so a formally empty shell has one too.", "Energies are from the Fermi level, and states are counted down to −12 eV, or −17 for La 5d, Sn 5s and Sn 5p. A shell may have gaps between its marks, so its centre is a mean and needn't be a level. Weight in a distant band can pull a mark far out, and the centre too.", "Densities of states are of both spins, and are converged to about 5%, except beside narrow peaks and in dips. Those at the Fermi level are averaged over about 0.1 eV, so beside a steep edge they take in its tail.", "The rest of the states lies in shells that aren't named, such as most elements' outer s, or in no orbital, as between the atoms. Most metals' empty p shells aren't projected on, so their neighbours' counts and shares take in part of that weight.", "The d shell of La is wide enough to take in part of the neighbours' states, so its weight in the filled states and at the Fermi level can be too high.", "The f shell of La is empty in the free atom, so its count is mixed in from other states, and its weight in the filled states and at the Fermi level depends much on the projection.", "These states are calculated without spin–orbit coupling, which would split Sn 5p."], "caution": "The crystal's structure or ground state is in some doubt; see the notes after the results.", "structure": {"cell": {"a": 4.96, "c": 10.464}, "sites": [["La", "2a", 0, 0, 0], ["La", "4d", 0, 0.5, 0.25], ["Sn", "2b", 0, 0, 0.5]], "relaxed_in": "r²SCAN", "starting_structure": "a calculated one from the Alexandria database"}, "values": {"filled_shells": {"La 5d": {"electrons_per_atom": 2.3, "centre_eV": -1.23, "lower_mark_eV": -3.7, "upper_mark_eV": -0.2}, "La 4f": {"electrons_per_atom": 0.1, "centre_eV": -0.86, "lower_mark_eV": -2.4, "upper_mark_eV": -0.1}, "Sn 5s": {"electrons_per_atom": 1.4, "centre_eV": -7.12, "lower_mark_eV": -7.4, "upper_mark_eV": -6.7}, "Sn 5p": {"electrons_per_atom": 2.8, "centre_eV": -1.94, "lower_mark_eV": -2.7, "upper_mark_eV": -1.0}}, "states_at_the_fermi_level_per_eV_per_atom": 1.06, "mean_states_per_eV_per_atom_in_ranges_from_the_fermi_level": {"−1.5 to 0 eV": 0.92, "−0.3 to 0 eV": 1.08, "0 to 0.3 eV": 1.08, "0 to 1.5 eV": 1.37}, "shares_at_the_fermi_level_percent": {"La 5d": 75, "La 4f": 10, "Sn 5p": 6, "Sn 5s": 1, "the rest": 9}, "states_at_the_fermi_level_per_eV_per_atom_of_its_element": {"La 5d": 1.06, "La 4f": 0.13, "Sn 5s": 0.025, "Sn 5p": 0.27}}, "ground_state": {"method": "r²SCAN", "program": "our DFT code", "energy_above_hull_meV_per_atom": 39, "magnetic_order": "antiferromagnetic"}, "notes_on_the_results": {"notes": ["Within 1.5 eV of the Fermi level the density of states, per eV and atom and averaged over about 0.1 eV, is highest (1.91) at +0.90 eV. Within 1.5 eV of the Fermi level it is lowest (0.68) at −1.30 eV.", "The remaining notes are on the crystal's structure and ground state.", "The crystal lies 39 meV per atom above another structure of this formula, one from the Materials Project in space group Pm-3m.", "DFT often gives a metal weak moments that the real one lacks, so this one's may not be real."]}, "run_times": {"this_property": ["Our DFT code, r²SCAN single point with density of states (8 atoms, 196 k-points, 1,183-point k-mesh for the density of states, spin-polarised): 32 s on 16 vCPUs (Intel Xeon)."]}}